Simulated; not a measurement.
{"material": "amorphous Pb₂₄Ti₁₇Te₅₉ oxide", "family": "optical oxide films and glasses", "design": {"base": "Te", "second": "Ti", "second_percent": 17, "third": "Pb", "third_percent": 24, "fourth": null, "fourth_percent": 0}, "nominal_atomic_percent": {"O": 63.77, "Pb": 8.7, "Te": 21.38, "Ti": 6.16}, "method": "The learned potential PET-MAD-S 1.6 cooled 6 melts of about 98 atoms (starting temperature 3000 to 3800 K) at 65 to 83 K/ps, with its pressure corrected to DFT's, to 45% of their starting temperature, and then to 300 K in a few ps. r²SCAN+rVV10 then relaxed each glass's atoms and volume at 0 K. Springs kept the hot anions from pairing. So fast a quench leaves more disorder than a real glass has, and the composition may really crystallise or unmix. VASP then calculated the cells in r²SCAN+rVV10 at one k-point, without spin. A cell counts as relaxed if no force is over 0.15 eV/Å. A learned potential proposes how the ions follow a strain or a field, and directions in which it slides are pinned. That can leave one cell's modulus a fifth too high. The moduli are Voigt's averages, an upper bound. Neighbours are counted within 1.32 times the cation's usual distance to its three nearest anions, and their means are over the cations. The mean bond length averages each kind of bond's median. The formation energy is from the elements' crystals and molecules, whose runs had their own cutoff and k-meshes, with no correction. The electrons' responses are plain r²SCAN's. The spectrum is of independent electrons on a finer mesh, with the empty bands raised by HSE06's shift. Tauc's line is fitted where α is 30,000 to 200,000 per cm, and no gap is given where it ends well below the cells' lowest transitions. The index is at 633 nm, from ε∞ in a finite field, with that spectrum's dispersion.", "check_against_measurements": {"summary": "Against measurements on dense films and bulk glasses of oxides and oxynitrides, this method's mean error, and its root-mean-square error in a change, were: density 1% low and 5% (45 cases); Young's modulus 18% low and 21% (29 cases); index 1% high and 3% (34 cases); dielectric constant κ 3% low and 37% (76 cases); Tauc gap 13% low and 23% (31 cases, and 1 with no value). Over amorphous materials of all sorts, they were 1% high and 2% for 50 bond lengths, and 1% high and 13% for 53 coordination numbers. No formation energy or thermal conductivity was compared.", "properties": {"density": {"bar": "met", "least_change_taken_as_resolved": "12%"}, "Young's modulus": {"bar": "missed, with an error in a change of 21% (23% among films), against a bar of 11% and 64% for predicting no change", "least_change_taken_as_resolved": "26%"}, "refractive index": {"bar": "missed, with an error in a change of 4.1% among films, against a bar of 3.5% and 19% for predicting no change", "least_change_taken_as_resolved": "7%"}, "dielectric constant κ": {"bar": "missed, with an error in a change of 37% (45% among films), against a bar of 15% and 90% for predicting no change", "least_change_taken_as_resolved": "57%"}, "Tauc gap": {"bar": "missed, with an error in a change of 23%, against a bar of 9% and 39% for predicting no change", "least_change_taken_as_resolved": "26%"}, "mean bond length": {"bar": "missed, with an error in a change of 2.7% among films, against a bar of 2% and 22% for predicting no change", "least_change_taken_as_resolved": "4%"}, "mean coordination number": {"bar": "missed, with an error in a change of 13% (15% among films), against a bar of 10% and 69% for predicting no change", "least_change_taken_as_resolved": "17%"}}}, "density_g_per_cm3": {"mean": 5.945, "standard_error": 0.056, "cells": 6}, "youngs_modulus_gpa": {"mean": 41.117, "standard_error": 1.734, "cells": 6}, "refractive_index": {"mean": 2.236, "standard_error": 0.021, "cells": 4}, "static_dielectric_constant": {"mean": 22.203, "standard_error": 0.685, "cells": 4}, "tauc_gap_ev": {"mean": 3.48, "standard_error": 0.037, "cells": 4}, "mean_coordination": {"mean": 4.756, "standard_error": 0.037, "cells": 6}, "mean_bond_length_angstrom": {"mean": 2.128, "standard_error": 0.007, "cells": 6}, "formation_energy_ev_per_atom": {"mean": -1.554, "standard_error": 0.002, "cells": 6}, "reuss_lower_bound_on_youngs_modulus_gpa": 35.523, "neighbours": {"O": {"Pb": {"number": 0.843, "median_distance_angstrom": 2.545}, "Te": {"number": 1.315, "median_distance_angstrom": 1.929}, "Ti": {"number": 0.544, "median_distance_angstrom": 1.961}}, "Pb": {"O": {"number": 6.196, "median_distance_angstrom": 2.545}}, "Te": {"O": {"number": 3.913, "median_distance_angstrom": 1.929}}, "Ti": {"O": {"number": 5.667, "median_distance_angstrom": 1.961}}}, "spectrum": {"note": "Near and below the gap it includes the defect states that so fast a quench leaves.", "photon_energy_ev": [2.5, 3.0, 3.5, 4.0, 4.5, 5.0, 5.5, 6.0, 6.5], "epsilon_2": [0.0, 0.0, 0.015, 0.615, 1.93, 3.34, 4.62, 5.706, 5.931]}, "notes_on_the_results": {"remarks": ["Cell 1's response to a field is kept, but is doubtful. ", "Cell 3's response to a field is kept, but is doubtful. ", "HSE06's highest filled and lowest empty levels at Γ, which may be a defect's, lie 3.40, 3.59, 3.64, 3.75 eV apart in the cells. It puts the six levels on each side of the gap 0.92 eV further apart, on average, than r²SCAN does.", "Tauc's line is fitted to the cells' mean r²SCAN spectrum of independent electrons, raised by that much, where α is 30,000 to 200,000 cm⁻¹. α first reaches 10,000 cm⁻¹ at 3.70 eV and 100,000 cm⁻¹ at 4.30 eV.", "The cells' own indices are 2.293, 2.214, 2.239, 2.195, and those cells' mean density is 5.933 g/cm³."]}, "run_times": ["melt and quench on the learned potential PET-MAD-S 1.6 (with VASP's single points, to correct its pressure), 6 runs (97 to 99 atoms): 7,857 to 9,052 s each on 4 vCPUs (AMD EPYC).", "r²SCAN+rVV10 relaxation in VASP, 6 runs (97 to 99 atoms): 992 to 3,410 s each on 16 vCPUs (AMD EPYC).", "r²SCAN response to a field in VASP, 4 runs (97 to 99 atoms): 2,612 to 8,328 s each on 16 vCPUs (AMD EPYC).", "r²SCAN response to a field in VASP (again, by damped steps, as the Born charges had missed their sum rule), with no result, 2 runs: 6,866 to 9,809 s each on 16 vCPUs (AMD EPYC).", "r²SCAN+rVV10 force constants in VASP, 4 runs (97 to 99 atoms): 951 to 1,608 s each on 16 vCPUs (AMD EPYC).", "r²SCAN+rVV10 elastic constants in VASP, 6 runs (97 to 99 atoms): 1,485 to 1,960 s each on 16 vCPUs (AMD EPYC).", "HSE06 levels in VASP, 4 runs (97 to 99 atoms): 236 to 308 s each on 16 vCPUs (AMD EPYC).", "r²SCAN optical spectrum in VASP, 4 runs (97 to 99 atoms): 1,083 to 1,702 s each on 16 vCPUs (AMD EPYC).", "r²SCAN response to a field in VASP (again, by damped steps, as the Born charges had missed their sum rule), 2 runs (97 atoms): 4,403 to 4,549 s each on 16 vCPUs (AMD EPYC)."]}